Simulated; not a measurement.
{"material": "amorphous Tm₂O₃ on monolayer MoS₂", "family": "amorphous insulators on monolayer channels", "design": {"channel": "MoS2", "host": "Tm", "guest": null, "share": 0.3, "nitrogen": 0}, "what": "one periodic stack of partly crystallised Tm₂O₃ and monolayer MoS₂, with two interfaces", "formula": "Mo12Tm44H8O70S24", "method": "A stack is periodic, with one perfect trigonal prismatic sheet of 12 formula units between the two faces of a film of the insulator. The film was melted and quenched alone by the learned potential PET-MAD, with every mass set to 25 u, and four hydrogens on each face, which extra anions balance (two H₂O in an oxide). Restraints kept it within 21 Å, the anions apart, and each hydrogen on an anion near its face. That potential, with D3's dispersion, laid the sheet on the film and set the stack's height. Then r²SCAN+rVV10 relaxed its atoms for up to about eight steps at Γ, and r²SCAN at one other k-point lined up the sheet and the film's middle by the potentials at their atoms. The insulator's edges are medians over 6 cells of the glass alone, which PET-MAD quenched and r²SCAN relaxed. They are from PBE0 with 1/ε∞ of exact exchange, in one snapshot of PET-MAD's zero-point and 300 K vibrations. The sheet is cut from the 2H crystal, as r²SCAN+rVV10 relaxes that. Its edges are the free sheet's in HSE06, each moved as spin–orbit coupling moves r²SCAN's. The code is our DFT code, but for the crystal, the spin–orbit shifts and the glass's ε∞, which are VASP's.", "check_against_measurements": {"summary": "This method failed its check, against 20 barriers for holes by photoemission on MoS₂ and WS₂ of one or more layers. A change of insulator was 1.31 eV off (root mean square), where 0.5 was allowed and predicting no change gives 1.28. The values were 1.0 eV off, and the worst, one each of TiO₂ and ZnO, 2.5 eV. Three changes of channel on silica were 0.95 eV off, against 0.57. Six conduction edges by internal photoemission were from 0.4 eV too low to 1.4 eV too high. These figures are from before hydrogen was tethered to the anions in the melt. The channel's gap, which the barrier for electrons subtracts, is unchecked, as are the density, the permittivity and the bonds.", "properties": {}}, "known_limit": "Where our DFT code holds a lanthanide's 4f shell in the core, it uses pslibrary's PAW files with an added f projector. That projector was set by agreement with VASP, so a repeat in VASP isn't wholly independent.", "caveats": ["The barriers rest on the dipoles of the film's faces, which the potential and the assumed amount of hydrogen set, and the standard errors leave that out. The potential feels no long-range field, and nothing keeps a film unpolarised. So a stack's barriers are for the film's middle, between faces whose own can differ by 2 eV. An insulator that is grown on a sheet may meet it quite differently, and its screening of the sheet's gap isn't included.", "A stack has a gap if r²SCAN gives it over 0.3 eV at its one k-point. The others are averaged in, and the mean is unsound if they are the majority.", "The learned potential treated Tm as Lu. DFT has Tm with its 4f shell in the core, so the edges leave out any 4f levels.", "By our own rule, a cell is partly crystallised if its cations' strongest Bragg peak is over half a perfect crystal's. Glassy ones have 0.15 to 0.4 of it, and some lie between.", "The hybrid's gaps of these glasses can miss those of real films by about 2 eV either way. Silica's is 9.9 eV against a measured 8.9 (Afanas'ev and Stesmans, 2000).", "The quick quench leaves defects in some films, such as molecules of water, or silicon with under four anions."], "this_stack": {"electron_barrier_ev": 3.173, "hole_barrier_ev": 0.395, "r2scan_gap_at_one_k_point_ev": 1.461}, "mean_of_all_stacks": {"electron_barrier_ev": 3.193, "hole_barrier_ev": 0.374, "percent_with_a_gap": 100.0}, "partly_crystallised": true, "strongest_bragg_peak_of_the_cations": 0.626, "closest_pair_across_without_hydrogen": {"atoms": "S–O", "angstrom": 2.83}, "hydrogens_on_no_anion": 0, "oxygens_with_two_or_more_hydrogens": 0, "quench_ps": 15.0, "structure_from_learned_potential": {"lattice_angstrom": [[11.0, 0.0, 0.0], [-5.5, 9.526, 0.0], [0.0, 0.0, 22.405]], "sites_fractional": [["Mo", 0.1534, 0.6617, 0.0639], ["S", 0.8231, 0.3271, 0.9968], ["S", 0.8217, 0.3264, 0.1337], ["Mo", 0.3199, 0.9928, 0.064], ["S", 0.9849, 0.662, 0.9958], ["S", 0.9869, 0.661, 0.1341], ["Mo", 0.1544, 0.1593, 0.0643], ["S", 0.8206, 0.8268, 0.9962], ["S", 0.8201, 0.8278, 0.1356], ["Mo", 0.3226, 0.4943, 0.0638], ["S", 0.9867, 0.1589, 0.9954], ["S", 0.9888, 0.1603, 0.1338], ["Mo", 0.4857, 0.8248, 0.0643], ["S", 0.1549, 0.4945, 0.9946], ["S", 0.1571, 0.4972, 0.1324], ["Mo", 0.4859, 0.3258, 0.0648], ["S", 0.1527, 0.9914, 0.9955], ["S", 0.1559, 0.9946, 0.1344], ["Mo", 0.6537, 0.6615, 0.066], ["S", 0.3209, 0.3267, 0.9948], ["S", 0.32, 0.3276, 0.1335], ["Mo", 0.82, 0.9928, 0.0652], ["S", 0.4889, 0.66, 0.9948], ["S", 0.4863, 0.6594, 0.1342], ["Mo", 0.6524, 0.1596, 0.0643], ["S", 0.3201, 0.826, 0.9943], ["S", 0.3198, 0.8271, 0.1334], ["Mo", 0.8204, 0.4946, 0.0654], ["S", 0.4868, 0.1602, 0.9947], ["S", 0.4855, 0.1584, 0.1335], ["Mo", 0.9868, 0.8279, 0.0658], ["S", 0.6528, 0.4963, 0.9979], ["S", 0.6523, 0.492, 0.1347], ["Mo", 0.9898, 0.3269, 0.0647], ["S", 0.6536, 0.9935, 0.9951], ["S", 0.6502, 0.9932, 0.1334], ["O", 0.9134, 0.0729, 0.6938], ["O", 0.6938, 0.581, 0.2714], ["Tm", 0.556, 0.6566, 0.8006], ["O", 0.7142, 0.7739, 0.7306], ["O", 0.0038, 0.5898, 0.5228], ["O", 0.8987, 0.664, 0.7007], ["Tm", 0.4849, 0.0123, 0.5513], ["O", 0.9823, 0.2531, 0.8307], ["O", 0.0527, 0.3468, 0.2554], ["Tm", 0.9454, 0.5313, 0.4316], ["O", 0.8011, 0.0695, 0.2579], ["O", 0.706, 0.5741, 0.8027], ["Tm", 0.9422, 0.9037, 0.7143], ["O", 0.3916, 0.6754, 0.6309], ["O", 0.8352, 0.2904, 0.6647], ["Tm", 0.1891, 0.3096, 0.8102], ["O", 0.7843, 0.4105, 0.3541], ["O", 0.5073, 0.4692, 0.6136], ["O", 0.6966, 0.1893, 0.8204], ["O", 0.2233, 0.1785, 0.7511], ["Tm", 0.8586, 0.2032, 0.7487], ["Tm", 0.6469, 0.2276, 0.4222], ["O", 0.6514, 0.7638, 0.4828], ["O", 0.8716, 0.3149, 0.4642], ["Tm", 0.9078, 0.019, 0.3305], ["O", 0.4123, 0.18, 0.5157], ["Tm", 0.0428, 0.2434, 0.6338], ["O", 0.3562, 0.6664, 0.5001], ["O", 0.157, 0.6375, 0.3951], ["Tm", 0.5932, 0.1709, 0.6715], ["Tm", 0.3086, 0.8323, 0.4397], ["O", 0.4804, 0.7893, 0.2554], ["Tm", 0.1823, 0.3273, 0.3253], ["O", 0.157, 0.1404, 0.8735], ["Tm", 0.6431, 0.9153, 0.4152], ["Tm", 0.336, 0.2565, 0.4444], ["O", 0.8965, 0.7003, 0.4034], ["Tm", 0.5064, 0.6385, 0.5592], ["Tm", 0.3748, 0.5737, 0.4196], ["Tm", 0.846, 0.2849, 0.2979], ["Tm", 0.0303, 0.93, 0.4394], ["O", 0.1615, 0.6684, 0.7523], ["O", 0.6487, 0.0375, 0.7178], ["O", 0.5819, 0.3433, 0.7065], ["Tm", 0.2099, 0.0504, 0.5671], ["O", 0.4407, 0.7814, 0.3809], ["Tm", 0.2075, 0.6484, 0.5655], ["O", 0.5266, 0.5216, 0.3718], ["O", 0.8722, 0.0036, 0.436], ["O", 0.8696, 0.4324, 0.7745], ["Tm", 0.556, 0.6648, 0.2947], ["O", 0.7849, 0.5015, 0.6041], ["Tm", 0.9326, 0.6491, 0.7979], ["O", 0.0785, 0.9199, 0.6444], ["O", 0.2191, 0.2228, 0.6155], ["O", 0.0333, 0.5882, 0.8681], ["O", 0.0782, 0.8779, 0.7771], ["Tm", 0.8649, 0.3559, 0.5609], ["O", 0.4768, 0.4742, 0.4904], ["O", 0.3263, 0.5418, 0.3184], ["Tm", 0.5824, 0.3642, 0.3037], ["O", 0.1442, 0.1251, 0.4899], ["O", 0.5354, 0.0122, 0.4601], ["O", 0.4251, 0.2829, 0.8428], ["O", 0.4113, 0.0566, 0.7507], ["Tm", 0.8988, 0.6909, 0.3072], ["O", 0.5891, 0.836, 0.857], ["O", 0.3395, 0.2616, 0.2756], ["O", 0.6148, 0.9271, 0.5822], ["O", 0.1339, 0.1267, 0.3689], ["O", 0.6419, 0.2203, 0.5759], ["O", 0.7087, 0.4363, 0.4716], ["Tm", 0.6286, 0.3474, 0.8018], ["O", 0.9704, 0.2389, 0.3583], ["Tm", 0.2979, 0.5814, 0.7157], ["O", 0.1044, 0.3767, 0.7195], ["O", 0.0725, 0.444, 0.6035], ["O", 0.4454, 0.5036, 0.7273], ["Tm", 0.2245, 0.8824, 0.6972], ["O", 0.7225, 0.4025, 0.8895], ["Tm", 0.2447, 0.0385, 0.322], ["O", 0.0145, 0.9089, 0.2976], ["Tm", 0.2631, 0.0519, 0.82], ["O", 0.3129, 0.5381, 0.8227], ["O", 0.921, 0.1627, 0.5522], ["O", 0.3801, 0.0429, 0.6318], ["Tm", 0.9834, 0.5077, 0.6881], ["O", 0.3345, 0.9053, 0.8515], ["O", 0.2165, 0.3685, 0.4233], ["Tm", 0.6073, 0.8504, 0.6733], ["O", 0.0487, 0.6293, 0.2734], ["Tm", 0.9536, 0.7133, 0.592], ["Tm", 0.5292, 0.9768, 0.8029], ["O", 0.347, 0.9291, 0.2954], ["Tm", 0.6793, 0.6034, 0.4374], ["O", 0.4658, 0.2228, 0.3775], ["O", 0.4617, 0.7755, 0.7525], ["O", 0.2643, 0.8651, 0.5311], ["O", 0.1255, 0.7036, 0.6386], ["Tm", 0.0084, 0.2214, 0.4568], ["Tm", 0.8044, 0.9301, 0.5443], ["O", 0.7195, 0.8236, 0.3463], ["Tm", 0.2421, 0.6864, 0.8419], ["O", 0.2172, 0.946, 0.4078], ["Tm", 0.5794, 0.3753, 0.5509], ["O", 0.6405, 0.2309, 0.2588], ["Tm", 0.56, 0.0065, 0.2732], ["O", 0.6821, 0.0937, 0.3555], ["Tm", 0.369, 0.3021, 0.6848], ["Tm", 0.2779, 0.7073, 0.3054], ["Tm", 0.6752, 0.5735, 0.6808], ["O", 0.723, 0.7552, 0.6112], ["Tm", 0.8932, 0.366, 0.8675], ["O", 0.9671, 0.867, 0.5294], ["H", 0.0424, 0.6247, 0.2303], ["H", 0.8366, 0.0764, 0.218], ["H", 0.0879, 0.3917, 0.2174], ["H", 0.3285, 0.2653, 0.2328], ["H", 0.6285, 0.8612, 0.8964], ["H", 0.4316, 0.2964, 0.8854], ["H", 0.7338, 0.4859, 0.9082], ["H", 0.0689, 0.0972, 0.8941]]}, "structure_after_r2scan": {"lattice_angstrom": [[11.0, 0.0, 0.0], [-5.5, 9.526, 0.0], [0.0, 0.0, 22.405]], "sites_fractional": [["Mo", 0.1212, 0.6463, 0.0618], ["S", 0.7898, 0.3112, 0.9945], ["S", 0.7907, 0.3115, 0.1332], ["Mo", 0.2888, 0.9776, 0.0623], ["S", 0.9526, 0.646, 0.9936], ["S", 0.955, 0.6452, 0.1329], ["Mo", 0.1227, 0.144, 0.062], ["S", 0.7875, 0.8114, 0.9944], ["S", 0.7882, 0.8124, 0.1344], ["Mo", 0.2904, 0.479, 0.0619], ["S", 0.9541, 0.1428, 0.9929], ["S", 0.958, 0.1456, 0.1318], ["Mo", 0.4542, 0.8104, 0.0635], ["S", 0.1223, 0.4787, 0.9921], ["S", 0.124, 0.4815, 0.1301], ["Mo", 0.4552, 0.3111, 0.0628], ["S", 0.1209, 0.9759, 0.993], ["S", 0.1241, 0.9794, 0.1329], ["Mo", 0.6211, 0.6449, 0.0646], ["S", 0.2894, 0.3115, 0.9924], ["S", 0.2882, 0.3117, 0.1318], ["Mo", 0.7879, 0.9783, 0.0638], ["S", 0.4575, 0.6459, 0.9931], ["S", 0.4534, 0.6436, 0.1335], ["Mo", 0.622, 0.145, 0.0635], ["S", 0.2889, 0.8105, 0.9924], ["S", 0.2873, 0.8108, 0.1327], ["Mo", 0.7884, 0.4781, 0.0637], ["S", 0.4562, 0.1451, 0.9927], ["S", 0.4544, 0.144, 0.1328], ["Mo", 0.9549, 0.8122, 0.0641], ["S", 0.6217, 0.4803, 0.9949], ["S", 0.6204, 0.4758, 0.1336], ["Mo", 0.9563, 0.311, 0.0628], ["S", 0.6212, 0.9781, 0.9941], ["S", 0.6194, 0.978, 0.1335], ["O", 0.9095, 0.0683, 0.6919], ["O", 0.7034, 0.5839, 0.2684], ["Tm", 0.555, 0.6547, 0.8025], ["O", 0.7155, 0.7744, 0.7329], ["O", 0.0133, 0.5903, 0.5235], ["O", 0.9058, 0.6709, 0.7034], ["Tm", 0.4988, 0.0115, 0.5551], ["O", 0.9955, 0.2641, 0.8348], ["O", 0.0601, 0.3446, 0.253], ["Tm", 0.9574, 0.536, 0.4325], ["O", 0.8061, 0.0694, 0.2588], ["O", 0.703, 0.5704, 0.8041], ["Tm", 0.9463, 0.9033, 0.7128], ["O", 0.4023, 0.6868, 0.6299], ["O", 0.8482, 0.2894, 0.6661], ["Tm", 0.2041, 0.3221, 0.8096], ["O", 0.7945, 0.4188, 0.3529], ["O", 0.5213, 0.483, 0.6143], ["O", 0.7088, 0.1917, 0.8278], ["O", 0.2247, 0.1759, 0.7512], ["Tm", 0.872, 0.2068, 0.7516], ["Tm", 0.6563, 0.2302, 0.426], ["O", 0.6703, 0.7715, 0.4844], ["O", 0.8815, 0.3186, 0.4632], ["Tm", 0.9179, 0.0196, 0.3305], ["O", 0.4266, 0.1877, 0.5172], ["Tm", 0.0531, 0.2464, 0.6363], ["O", 0.3707, 0.6777, 0.4996], ["O", 0.1704, 0.6428, 0.3942], ["Tm", 0.6122, 0.1854, 0.6729], ["Tm", 0.3234, 0.8394, 0.4403], ["O", 0.4889, 0.7903, 0.2517], ["Tm", 0.1939, 0.3299, 0.3242], ["O", 0.1548, 0.1418, 0.8752], ["Tm", 0.6571, 0.9201, 0.418], ["Tm", 0.3509, 0.2638, 0.4451], ["O", 0.9094, 0.7038, 0.4037], ["Tm", 0.5217, 0.6515, 0.5594], ["Tm", 0.3859, 0.5785, 0.4197], ["Tm", 0.8557, 0.2877, 0.3001], ["Tm", 0.0428, 0.9331, 0.4382], ["O", 0.1607, 0.6652, 0.7504], ["O", 0.6553, 0.0449, 0.7217], ["O", 0.5966, 0.3566, 0.7061], ["Tm", 0.2207, 0.0529, 0.5659], ["O", 0.457, 0.7905, 0.3778], ["Tm", 0.217, 0.6538, 0.5661], ["O", 0.5365, 0.5205, 0.3704], ["O", 0.8865, 0.0081, 0.4347], ["O", 0.8707, 0.4323, 0.7762], ["Tm", 0.5664, 0.6681, 0.2949], ["O", 0.8018, 0.4996, 0.609], ["Tm", 0.9306, 0.651, 0.7998], ["O", 0.0898, 0.9236, 0.6448], ["O", 0.2297, 0.2243, 0.6165], ["O", 0.0361, 0.5962, 0.8695], ["O", 0.0852, 0.8804, 0.7774], ["Tm", 0.879, 0.3578, 0.5612], ["O", 0.4896, 0.4843, 0.4903], ["O", 0.3366, 0.5458, 0.3172], ["Tm", 0.5919, 0.367, 0.3048], ["O", 0.1574, 0.1317, 0.4891], ["O", 0.547, 0.0151, 0.4626], ["O", 0.4206, 0.2992, 0.8444], ["O", 0.451, 0.1091, 0.7634], ["Tm", 0.9071, 0.6885, 0.3073], ["O", 0.6085, 0.8465, 0.8567], ["O", 0.3508, 0.2661, 0.2745], ["O", 0.6294, 0.9217, 0.5824], ["O", 0.1445, 0.1298, 0.3681], ["O", 0.6541, 0.2228, 0.5758], ["O", 0.721, 0.4433, 0.4729], ["Tm", 0.62, 0.332, 0.8025], ["O", 0.9819, 0.2408, 0.3573], ["Tm", 0.2993, 0.5835, 0.7105], ["O", 0.1138, 0.3707, 0.7236], ["O", 0.0873, 0.4515, 0.6081], ["O", 0.4385, 0.4995, 0.7302], ["Tm", 0.2258, 0.8781, 0.6972], ["O", 0.7235, 0.4124, 0.8908], ["Tm", 0.2578, 0.0432, 0.3221], ["O", 0.0248, 0.9081, 0.2982], ["Tm", 0.267, 0.0598, 0.8206], ["O", 0.3232, 0.5463, 0.8303], ["O", 0.9352, 0.1717, 0.5522], ["O", 0.3954, 0.0427, 0.638], ["Tm", 0.9771, 0.5109, 0.6874], ["O", 0.3373, 0.9086, 0.8499], ["O", 0.2284, 0.3735, 0.4217], ["Tm", 0.6207, 0.8619, 0.6769], ["O", 0.0549, 0.6241, 0.2706], ["Tm", 0.9571, 0.7179, 0.5922], ["Tm", 0.5387, 0.9843, 0.8059], ["O", 0.3511, 0.9268, 0.2931], ["Tm", 0.6908, 0.6085, 0.4365], ["O", 0.4766, 0.2239, 0.3774], ["O", 0.46, 0.7771, 0.7532], ["O", 0.2776, 0.8729, 0.5319], ["O", 0.13, 0.7075, 0.6382], ["Tm", 0.0214, 0.2254, 0.4558], ["Tm", 0.8249, 0.9377, 0.5468], ["O", 0.7293, 0.8241, 0.3476], ["Tm", 0.2439, 0.6888, 0.8385], ["O", 0.231, 0.9512, 0.4073], ["Tm", 0.5934, 0.3833, 0.5529], ["O", 0.6464, 0.2275, 0.2592], ["Tm", 0.568, 0.0047, 0.2794], ["O", 0.6966, 0.1018, 0.359], ["Tm", 0.3766, 0.3004, 0.6868], ["Tm", 0.2825, 0.7064, 0.3046], ["Tm", 0.6823, 0.5792, 0.6836], ["O", 0.7592, 0.7653, 0.6137], ["Tm", 0.8973, 0.3714, 0.8689], ["O", 0.9874, 0.8763, 0.5289], ["H", 0.0479, 0.6207, 0.2275], ["H", 0.8436, 0.0788, 0.2191], ["H", 0.1013, 0.4088, 0.2202], ["H", 0.3403, 0.2698, 0.2318], ["H", 0.6651, 0.8811, 0.8921], ["H", 0.4291, 0.3224, 0.8862], ["H", 0.7248, 0.5005, 0.8907], ["H", 0.0563, 0.1031, 0.8831]]}, "definitions": "The barrier for holes is the channel's valence edge less the insulator's, and that for electrons is the insulator's conduction edge less the channel's. By our own rule, the glass's valence edge passes over one filled level for every 20 anions, which in oxides usually puts it 0.2 to 0.7 eV under the highest, and with nitrogen can put it further. Its conduction edge passes over up to as many empty levels that are spread over fewer than ten atoms.", "run_times": ["r²SCAN and HSE06 on the channel in our DFT code, 2 runs (3 to 12 atoms): 8 to 30 s each on 16 vCPUs (AMD EPYC, Intel Xeon).", "melt, quench and vibrations of the glass with PET-MAD, 6 runs (100 atoms): 1,040 to 2,305 s each on 4 vCPUs (AMD EPYC, Intel Xeon).", "r²SCAN relaxation of the glass in our DFT code, 6 runs (100 atoms): 101 to 878 s each on 16 vCPUs (AMD EPYC, Intel Xeon).", "levels of the glass in our DFT code, once with HSE06 and twice with dielectric-dependent PBE0, 6 runs (100 atoms): 205 to 472 s each on 16 vCPUs (AMD EPYC, Intel Xeon).", "melt and quench of the film with PET-MAD, 16 runs (122 atoms): 722 to 2,474 s each on 4 vCPUs (AMD EPYC, Intel Xeon).", "relaxation of the sheet on the film with PET-MAD and D3, 16 runs (158 atoms): 366 to 921 s each on 4 vCPUs (AMD EPYC).", "r²SCAN+rVV10 relaxation of the stack in our DFT code, 16 runs (158 atoms): 73 to 253 s each on 16 vCPUs (AMD EPYC, Intel Xeon)."]}